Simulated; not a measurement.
{"formula": "USbSe", "space_group": "P4/nmm", "property": "electric field gradients and quadrupole couplings", "method": {"name": "r²SCAN+rVV10", "program": "dft", "known_error": "In our tests on 74 crystals, none a known magnet or with a U, 83 quadrupole couplings lay typically 10% from the measured ones, but small ones can be far off, and in four salts with nearly degenerate d orbitals Fe's Mössbauer splittings were mostly 1.6 to 3 times too large."}, "notes": ["The gradients are for atoms at rest. Vzz is the tensor's principal value of largest size. A coupling is the size of eQVzz/h, for the isotope's tabulated quadrupole moment Q (Stone, IAEA, INDC(NDS)-0833, 2021).", "Spin–orbit coupling is left out, which can move the gradients at and beside U and Sb. In our tests it moved some heavy elements' by next to nothing, and Bi's in Bi₂Se₃ by over half.", "The gradients are those of the magnetic state, whose order, uneven filling of the orbitals or slight distortion can give a site a gradient or an asymmetry that the structure's symmetry forbids. Where it makes a site's atoms differ, the largest is given. An NQR line leaves out the hyperfine field of that order, which would split it.", "The remaining notes are on the crystal's structure and ground state.", "A partly filled 5f shell has several states in r²SCAN, and a calculation can end in one that is up to 0.1 eV per atom above the lowest, with another gap and another ranking of the magnetic orders. In our tests, r²SCAN's volumes for metals with moments on uranium ran from 4% too small to 7% too large.", "DFT can miss strong correlation in the 5f bands of uranium, so the real states at the Fermi level may be quite different.", "r²SCAN+rVV10 can give a metal moments that are too large, or that the real one lacks, and can choose the wrong order."], "caution": "Some of these results are doubtful; see the notes after them.", "structure": {"origin_choice": 2, "cell": {"a": 4.19, "c": 8.856}, "sites": [["U", "2c", 0.25, 0.25, 0.2904], ["Sb", "2a", 0.75, 0.25, 0], ["Se", "2c", 0.25, 0.25, 0.6292]], "relaxed_in": "r²SCAN+rVV10", "starting_structure": "a calculated one from the Materials Project"}, "values": {"sites": {"U": {"Vzz_1e21_V_per_m2": null}, "Sb": {"Vzz_1e21_V_per_m2": -37.9, "asymmetry": 0.0, "Vzz_axis": "along c", "isotope": "121Sb", "quadrupole_coupling_size_MHz": 497, "highest_NQR_line_MHz": 149}, "Se": {"Vzz_1e21_V_per_m2": -4.95, "asymmetry": 0.0}}}, "ground_state": {"method": "r²SCAN+rVV10", "program": "dft", "energy_above_hull_meV_per_atom": 0, "magnetic_order": "ferromagnetic", "kind_of_order_is_decided_in_this_method": false}, "notes_on_the_results": {"notes": ["In 10²¹ V/m², Vzz comes out as −1.55 (asymmetry 0.00) at U. That isn't given as a value, since the f shell may be partly filled, and this calculation can't be relied on for which of its orbitals are filled.", "By Löwdin's projections, Sb's p orbital along the axis of Vzz holds 1.34 electrons, and the two across it 0.99 each on average. These counts move charge from anions to cations, so they compare only between sites with like neighbours, and to about 0.03 electron. In our tests such counts followed large changes of a gradient, but not always those of about 10%.", "At Se, a coarser mesh of k-points may change the gradient by up to a quarter, or by 0.04 × 10²¹ V/m² where it is small.", "The remaining notes are on the crystal's structure and ground state.", "The ground state's moments on uranium are the spins alone, without the orbital moments that spin–orbit coupling brings. The real moments on uranium, and their order, may be quite different, and in many such metals they vanish.", "The magnetic order is undecided, since the lowest states are too close to rank with confidence."]}, "run_times": {"this_property": ["r²SCAN+rVV10 single point with electric field gradients, 2 runs (6 atoms, spin-polarised): 39 s (1,210 k-points) and 86 s (2,560 k-points) on 16 vCPUs (AMD EPYC).", "r²SCAN+rVV10 single point (6 atoms, 576 k-points, spin-polarised): 2.5 min on 4 vCPUs (AMD EPYC).", "Together these used 43 vCPU-minutes."]}}